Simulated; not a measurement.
{"material": "amorphous Zr₅₅Nb₂₅Al₂₀ oxide", "nominal_atomic_percent": {"Al": 6.61, "Nb": 8.26, "O": 66.94, "Zr": 18.18}, "how_its_cells_were_made": "The learned potential PET-MAD-S 1.6 cooled 6 melts of about 99 atoms (starting temperature 3500 to 4300 K) at 78 to 95 K/ps, with its pressure corrected to DFT's, to 45% of their starting temperature, and then to 300 K in a few ps. VASP, in r²SCAN+rVV10 without spin, then relaxed each glass's atoms and volume at 0 K. Springs kept the hot anions from pairing. So fast a quench leaves more disorder than a real glass has, and the composition may really crystallise or unmix.", "cell": "Number 4 of 6. One cell's values scatter about the glass's.", "atoms_in_the_cell": {"Al": 8, "Nb": 8, "O": 68, "Zr": 18}, "structure": {"method": "A learned potential's quench, last relaxed in r²SCAN+rVV10 by our DFT code.", "cubic_cell_side_angstrom": 10.889, "positions_angstrom": {"Al": [[0.4, 10.25, 5.72], [7.77, 2.92, 2.5], [10.65, 4.23, 0.74], [3.07, 10.36, 0.09], [9.5, 10.85, 3.03], [7.66, 9.32, 8.44], [2.37, 4.66, 9.8], [6.63, 1.25, 4.79]], "Nb": [[5.39, 4.01, 7.82], [8.76, 7.42, 10.35], [10.18, 3.89, 8.09], [1.49, 6.9, 0.83], [2.91, 5.77, 6.76], [5.47, 9.45, 3.43], [9.66, 2.47, 4.94], [4.88, 8.43, 6.83]], "O": [[3.96, 9.92, 7.55], [4.57, 9.66, 5.22], [4.18, 2.54, 2.34], [1.8, 7.1, 7.39], [8.54, 3.79, 3.97], [8.86, 7.97, 8.56], [8.27, 3.43, 8.35], [7.85, 1.9, 5.9], [10.31, 2.14, 7.13], [4.21, 4.13, 6.16], [1.37, 0.23, 6.85], [2.72, 0.48, 9.61], [3.26, 3.51, 10.75], [8.08, 7.45, 1.36], [4.86, 7.54, 8.48], [6.62, 4.4, 1.49], [10.88, 6.67, 4.34], [0.3, 3.08, 4.01], [8.81, 10.85, 1.27], [9.11, 3.36, 1.3], [6.6, 10.81, 8.71], [6.74, 8.68, 6.91], [10.43, 8.84, 6.23], [5.9, 4.06, 9.72], [3.76, 9.15, 2.77], [8.3, 5.64, 10.27], [5.92, 2.19, 7.79], [8.32, 6.24, 3.49], [10.46, 7.54, 0.25], [8.6, 10.39, 7.27], [4.89, 1.49, 5.22], [10.12, 0.38, 4.89], [4.68, 9.83, 10.41], [8.77, 1.57, 3.32], [10.39, 5.71, 8.03], [3.34, 1.66, 7.45], [6.23, 7.84, 3.73], [8.66, 7.07, 5.89], [3.59, 4.93, 8.4], [9.54, 4.29, 6.08], [9.23, 9.15, 3.6], [2.38, 0.96, 4.09], [0.23, 0.3, 2.27], [1.45, 5.18, 5.75], [1.27, 3.58, 8.57], [5.37, 7.05, 0.99], [6.99, 2.11, 1.01], [6.14, 10.39, 1.97], [2.49, 8.67, 0.31], [6.99, 10.42, 4.62], [2.92, 6.37, 10.4], [8.37, 1.41, 9.97], [2.68, 0.39, 1.49], [2.74, 3.89, 3.68], [1.77, 9.57, 4.84], [0.92, 5.24, 10.71], [5.98, 5.08, 4.11], [6.6, 5.03, 6.96], [0.78, 8.25, 2.27], [5.21, 1.38, 10.5], [4.12, 6.94, 5.88], [0.72, 2.79, 1.22], [2.29, 6.12, 2.27], [10.7, 5.52, 2.01], [6.41, 2.49, 3.59], [0.16, 0.77, 9.81], [10.03, 3.51, 10.04], [7.48, 9.05, 10.24]], "Zr": [[3.25, 0.31, 5.79], [7.91, 3.6, 10.46], [4.37, 7.8, 10.44], [8.44, 9.13, 5.59], [6.61, 6.25, 2.34], [1.41, 1.48, 8.4], [7.96, 1.38, 7.89], [4.61, 0.65, 8.74], [5.02, 3.11, 0.63], [10.75, 6.84, 6.37], [6.92, 0.11, 0.22], [9.75, 7.4, 2.59], [7.85, 5.27, 5.22], [2.16, 2.13, 2.5], [1.07, 5.05, 3.66], [10.14, 1.35, 0.5], [4.71, 3.44, 4.24], [1.85, 9.85, 2.87]]}}, "density": {"method": "The volume that VASP's r²SCAN+rVV10 gave after the learned potential's quench.", "known_error": "It was 4% from the measured density (root mean square) in 45 oxide glasses and dense films.", "g_per_cm3": 4.75}, "thermal_conductivity": {"method": "Calculated by the harmonic theory of Allen and Feldman, in r²SCAN+rVV10 without spin, by our plane-wave PAW DFT code. That relaxed the cell's atoms again at its volume, to 0.003 eV/Å, and found its force constants by perturbation theory, at 500 eV and Γ. They were interpolated to 4×4×4 wavevectors, with the long-ranged forces of the Born charges. A mode's diffusivity sums its couplings to the others by the heat flux, and we gave that sum's delta function a Gaussian's standard deviation of 1.2 meV, which is four spacings of the lower half of the modes. The modes have Bose–Einstein statistics, and the structure is frozen at every temperature. Anharmonicity, the long free paths of sound waves, any electrons' heat and a film's interfaces are left out.", "known_error": "It usually reads low, and it failed its check on films. For about 55 bulk oxide glasses at room temperature, it gave a median 0.8 of the measured value, and 0.65 to 1.1 for eight in ten. About a quarter of those were measured as diffusivities, which we multiplied by our own heat capacities. For 19 oxide and nitride films the median was 0.8 too, but that range was 0.5 to 1.6, and it predicted the changes between one laboratory's films no better than assuming none. In–Zn and In–Ga–Zn oxides read 0.45 to 0.75, and no oxide of Hf or Zr could be checked. Other temperatures are nearly unchecked, and the cold values can be much lower still, as Si₃N₄'s was at 100 K.", "at_300_k_w_per_m_k": 0.991, "along_x_y_and_z_at_300_k_w_per_m_k": [1.02, 0.925, 1.03], "by_temperature_w_per_m_k": {"100 K": 0.468, "150 K": 0.666, "200 K": 0.81, "250 K": 0.915, "300 K": 0.991, "400 K": 1.09, "500 K": 1.14, "600 K": 1.18}}, "dielectric_response": {"method": "Perturbation theory in r²SCAN+rVV10 by our DFT code, on a shifted 2×2×2 mesh, with the ions' part from the harmonic modes at Γ. One soft mode can dominate that part in a cell.", "known_error": "These weren't themselves checked against measurements. In 356 oxide cells both constants were a median 2% above those of a method in VASP, whose static constant erred by about 25% against measured oxides. That one was 1.6 to 1.8 times too high for five of nine films with much La or Zr, and only 0.4 to 0.6 of the four highest measured constants, those of Nb₂O₅, SrTa₂O₆, LaLuO₃ and a bismuth borate.", "electronic_dielectric_constant": 4.3, "static_dielectric_constant": 17.7, "mean_born_charges_e": {"Al": 3.07, "Nb": 5.53, "O": -2.39, "Zr": 5.21}}, "run_times": ["r²SCAN+rVV10 relaxation, perturbation theory with a field and Allen–Feldman sums in our DFT code (102 atoms): 452 s on 16 vCPUs (AMD EPYC)."]}